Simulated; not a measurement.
{"formula": "Mn3SnN", "space_group": "Pm-3m", "property": "surface energy and work function", "of": {"face": "(1 0 0)", "terminations": ["Mn2N, with MnSn at 2.04 Å beneath it as cut", "MnSn, with Mn2N at 2.04 Å beneath it as cut"]}, "method": {"name": "r²SCAN on a slab", "program": "dft", "known_error": "In our r²SCAN tests on four faces of Fe and Ni, work functions were 0.25 to 1.0 eV too low, and Fe's mean surface energy matched measurement; other magnets' are untested."}, "notes": ["The slab was started in the crystal's magnetic order, and no other was tried at the face.", "The surface stress is rough: in our test on one face of a metal, it went from 0.8 to 1.9 N/m with the mesh and the thickness.", "The moments are sizes, for each element's outermost atoms, however deep those lie. Each is within a sphere whose radius is about 0.4 of its atom's shortest bond, so a change in that bond at the face changes the value by that alone.", "The cut breaks 24.0 Mn–Mn (2.85 to 2.93 Å), 24.0 Mn–Sn (2.85 to 2.93 Å) and 6.0 Mn–N (2.04 Å) bonds per nm², for the two new faces together.", "The slab's two sides differ, so its energy and stress are their means, and any pair of numbers is in the order of the terminations.", "The slab is bare and stoichiometric. A learned potential (PET-OMat) chose its cut and starting positions, from which r²SCAN relaxed it, with its middle held. A reconstruction may have been missed, and no other thickness was tried.", "The values leave out spin–orbit coupling.", "The remaining notes are on the crystal's structure and ground state.", "A non-collinear magnetic order, of which none was calculated, may be lower.", "r²SCAN can give a metal moments that are too large, or that the real one lacks, and can choose the wrong order.", "r²SCAN's large moments on Mn made several metals' volumes over 5% too large in our tests."], "caution": "The crystal's structure or ground state is in some doubt; see the notes after the results.", "structure": {"cell": {"a": 4.087}, "sites": [["Mn", "3c", 0, 0.5, 0.5], ["Sn", "1a", 0, 0, 0], ["N", "1b", 0.5, 0.5, 0.5]], "relaxed_in": "r²SCAN", "starting_structure": "a calculated one from the Materials Project", "slab": {"atoms": 30, "thickness_A": 12.3, "surface_cell": {"a": 5.7, "b": 5.86, "gamma": 90.0}}}, "values": {"mean_surface_energy_J_per_m2": 1.0, "work_function_eV": [3.45, 4.31], "mean_tensile_surface_stress_averaged_over_directions_N_per_m": 2.0, "outer_atoms_move_out_from_slab_middle_A": [{"N": 0.01, "Mn": -0.04}, {"Mn": 0.04, "Sn": 0.19}], "moment_within_spheres_of_topmost_atoms_μB": [{"Mn": 3.44}, {"Mn": 3.65}], "their_moment_within_spheres_in_the_crystal_μB": [{"Mn": 3.17}, {"Mn": 3.17}]}, "ground_state": {"method": "r²SCAN", "program": "dft", "energy_above_hull_meV_per_atom": 0, "magnetic_order": "antiferromagnetic", "kind_of_order_is_decided_in_this_method": false}, "notes_on_the_results": {"notes": ["The remaining notes are on the crystal's structure and ground state.", "The magnetic order is undecided, since the lowest states are too close to rank with confidence.", "In its magnetic order, a distortion strains the crystal by up to 2.7%, which is averaged out in the structure that is given."]}, "run_times": {"this_property": ["The learned potential PET-OMat, first guess at the structure, which DFT may not use (10 atoms): 9 s on 4 vCPUs (AMD EPYC).", "The learned potential PET-OMat, screening and relaxations of candidate slabs, 3 runs (at most 96 atoms): from 36 s (1 face) to 1.9 min (7 faces) on 16 vCPUs (AMD EPYC), summing to 3.1 min.", "r²SCAN relaxation in a fixed cell, 5 runs (spin-polarised, cell with vacuum): from 44 s (30 atoms, 49 k-points, 5 steps) to 6.4 min (60 atoms, 28 k-points, 6 steps) on 16 vCPUs (AMD EPYC), summing to 12 min.", "r²SCAN single point, 9 runs (spin-polarised): from 45 s (10 atoms, 1,400 k-points) to 6.3 min (60 atoms, 60 k-points, cell with vacuum) on 16 vCPUs (AMD EPYC), summing to 19 min.", "Together these used 9.2 vCPU-hours.", "These runs were for 5 cuts of its faces together."]}}